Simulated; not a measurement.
{"formula": "MgMoO4", "space_group": "C2/m", "property": "electric field gradients and quadrupole couplings", "method": {"name": "r²SCAN", "program": "dft", "known_error": "In our tests on 74 crystals, 83 quadrupole couplings of various elements lay typically 10% from the measured ones, and within 25% four times in five, though small ones can be far off."}, "notes": ["The gradients are for atoms at rest. Vzz is the tensor's principal value of largest size. A coupling is the size of eQVzz/h, for the isotope's tabulated quadrupole moment Q (Stone, IAEA, INDC(NDS)-0833, 2021). A site's number counts its element's sites in the structure's order.", "The remaining notes are on the crystal's structure and ground state.", "In a wide-gap oxide of Ti, V, Nb, Ta, Mo or W, the gap in r²SCAN is typically 0 to 15% below the measured edge of absorption, by our tests."], "structure": {"cell": {"a": 10.289, "b": 9.277, "c": 7.041, "beta": 107.12}, "sites": [["Mg", "4g", 0, 0.1792, 0], ["Mg", "4i", 0.2009, 0, 0.3578], ["Mo", "4h", 0, 0.2497, 0.5], ["Mo", "4i", 0.2698, 0, 0.905], ["O", "4i", 0.1407, 0, 0.0392], ["O", "4i", 0.1996, 0, 0.6453], ["O", "8j", 0.0417, 0.1527, 0.3037], ["O", "8j", 0.1343, 0.3441, 0.0282], ["O", "8j", 0.1419, 0.3555, 0.6084]], "relaxed_in": "r²SCAN", "starting_structure": "a measured one from the Crystallography Open Database"}, "values": {"sites": {"Mg1": {"Vzz_1e21_V_per_m2": 0.85, "asymmetry": 0.07, "Vzz_axis": "along a", "isotope": "25Mg", "quadrupole_coupling_size_MHz": 4.08, "highest_NQR_line_MHz": 1.22}, "Mg2": {"Vzz_1e21_V_per_m2": -0.57, "asymmetry": 0.63, "Vzz_axis": "at 79° to its shortest bond (to O)", "isotope": "25Mg", "quadrupole_coupling_size_MHz": 2.76, "highest_NQR_line_MHz": 0.777}, "Mo1": {"Vzz_1e21_V_per_m2": -9.32, "asymmetry": 0.68, "isotope": "95Mo", "quadrupole_coupling_size_MHz": 4.96, "highest_NQR_line_MHz": 1.38}, "Mo2": {"Vzz_1e21_V_per_m2": 4.95, "asymmetry": 0.18, "isotope": "95Mo", "quadrupole_coupling_size_MHz": 2.63, "highest_NQR_line_MHz": 0.785}, "O1": {"Vzz_1e21_V_per_m2": 2.97, "asymmetry": 0.08, "isotope": "17O", "quadrupole_coupling_size_MHz": 1.84, "highest_NQR_line_MHz": 0.55}, "O2": {"Vzz_1e21_V_per_m2": 2.37, "asymmetry": 0.77, "isotope": "17O", "quadrupole_coupling_size_MHz": 1.47, "highest_NQR_line_MHz": 0.404}, "O3": {"Vzz_1e21_V_per_m2": 3.48, "asymmetry": 0.6, "isotope": "17O", "quadrupole_coupling_size_MHz": 2.15, "highest_NQR_line_MHz": 0.608}, "O4": {"Vzz_1e21_V_per_m2": 2.68, "asymmetry": 0.67, "isotope": "17O", "quadrupole_coupling_size_MHz": 1.66, "highest_NQR_line_MHz": 0.463}, "O5": {"Vzz_1e21_V_per_m2": 2.51, "asymmetry": 0.57, "isotope": "17O", "quadrupole_coupling_size_MHz": 1.55, "highest_NQR_line_MHz": 0.441}}}, "ground_state": {"method": "r²SCAN", "program": "dft", "energy_above_hull_meV_per_atom": 0, "magnetic_order": "none"}, "run_times": {"this_property": ["r²SCAN single point with electric field gradients (24 atoms, 120 k-points): 15 s on 16 vCPUs (AMD EPYC)."]}}